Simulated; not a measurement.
{"formula": "Ba2VH6", "space_group": "Fm-3m", "property": "magnetocrystalline anisotropy and orbital moments", "method": {"name": "r²SCAN with spin–orbit coupling, in the projected form, by second variation", "program": "dft", "known_error": "On insulators with first-row d³ or high-spin d⁵ ions in our tests, it missed the measured anisotropy by up to 0.35 meV per magnetic atom. On eight of those in the DFT code, second variation missed by up to 0.13 meV, which was half of that crystal's measured value, and gave the wrong sign for one with a tiny anisotropy. r²SCAN has no unique form for spins that can tilt. On 60 random magnets with small cells, in the DFT code but with older PAW data and coarser k-meshes, the spin–orbit part in its multicollinear form, which we trust less, differed from the projected form's by a median of 21%, and had the other sign for 6. In the projected form, second variation came within 10% of self-consistent runs for 56 of the 58 of those that had both."}, "notes": ["The anisotropy is for 0 K, and includes the dipolar energy. We haven't tested the orbital moments against measurements.", "The remaining notes are on the crystal's structure and ground state.", "r²SCAN can choose the wrong magnetic order, or give one to a crystal that really has none."], "caution": "The crystal's structure or ground state is in some doubt; see the notes after the results.", "values": {"anisotropy_constant_MJ_per_m3": 0.023, "anisotropy_energy_meV_per_magnetic_atom": 0.019, "easy_axis": "c", "direction_is_clear_of_the_known_error": false, "orbital_moments_μB": {"spins along c": {"V": -0.027}, "spins along a": {"V": -0.027}}}, "structure": {"cell": {"a": 8.101}, "sites": [["Ba", "8c", 0.25, 0.25, 0.25], ["V", "4a", 0, 0, 0], ["H", "24e", 0.2277, 0, 0]], "relaxed_in": "r²SCAN", "starting_structure": "a calculated one, made by putting other elements into a structure from the Materials Project or the Crystallography Open Database and relaxing it with the learned potential PET-OMat"}, "ground_state": {"method": "r²SCAN", "program": "dft", "energy_above_hull_meV_per_atom": 0, "magnetic_order": "antiferromagnetic"}, "notes_on_the_results": {"notes": ["In the calculated order, spins are opposed in 2/3 of the V–V pairs at 5.73 Å and in none at 8.10 Å. The real crystal's pattern can be another.", "Spin–orbit coupling is added to the collinear state by second variation. In r²SCAN the spin moments within atomic spheres are V ±1.69 μB. Without spin–orbit coupling, and on a rough k-mesh, the gap is about 1.9 eV.", "The easy axis comes out as c. Spins at right angles to it, along a, cost 0.0191 meV per magnetic atom more, so K = 0.0231 MJ/m³. K is less than semilocal functionals usually miss by in an insulator, so which direction is easier isn't settled. The order has less symmetry than the crystal, and this is for the domain whose spins are reversed by the shortest step along [011] and kept by that along [110].", "In meV per magnetic atom, the energy along a less that along c is made of +0.0287 from spin–orbit coupling in second variation and −0.0096 from the dipolar fields between the atoms (without a sample's shape). Half the change in each element's spin–orbit energy is Ba +0.0288, V −0.0010, H +0.0000. That splits what two elements cause together equally between them, and would add up to the first part if second order were exact.", "Orbital moments are means over a site's atoms, projected on orthogonalised (Löwdin) atomic orbitals, in second variation, and positive where parallel to the atom's spin.", "The dipolar part is summed over the spin density of the run without spin–orbit coupling. It leaves out each atom's field on itself, taking an atom to be all the points that lie nearest to it. With touching spheres as the atoms, it would be −0.0095 meV per magnetic atom, in place of −0.0096.", "In its projected form, r²SCAN sees the spin density only along the direction that is being tested, so a tilt of the spins away from that direction has no exchange field.", "The finest k-mesh has 256 points, with a smearing of 0.05 eV. The directions are compared by their free energies at that smearing. The PAW data and the cutoff, of 561 eV, are the defaults of the DFT code.", "The remaining notes are on the crystal's structure and ground state.", "Without a U, the gap in r²SCAN of a compound with moments on an open d shell can be several times too narrow."]}, "run_times": {"this_property": ["r²SCAN single point (18 atoms, 32 k-points, spin-polarised): 9 s on 4 vCPUs (Intel Xeon).", "NumPy and SciPy, dipolar sum over the spin density: 12 s on 4 vCPUs (Intel Xeon).", "r²SCAN single point with force-theorem magnetic anisotropy, continued from the converged state, 2 runs (18 atoms, 32 k-points, spin-polarised): 28 s and 58 s (256-point k-mesh for the non-self-consistent bands) on 4 vCPUs (Intel Xeon).", "Together these used 7.1 vCPU-minutes."]}}